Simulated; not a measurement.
{"formula": "Sr3ZnAl4", "space_group": "Pmmn", "property": "electric field gradients and quadrupole couplings", "method": {"name": "r²SCAN", "program": "dft", "known_error": "In our tests on 74 crystals, 83 quadrupole couplings of various elements lay typically 10% from the measured ones, and within 25% four times in five, though small ones can be far off."}, "notes": ["The gradients are for atoms at rest. Vzz is the tensor's principal value of largest size. A coupling is the size of eQVzz/h, for the isotope's tabulated quadrupole moment Q (Stone, IAEA, INDC(NDS)-0833, 2021). A site's number counts its element's sites in the structure's order."], "caution": "Some of these results are doubtful; see the notes after them.", "structure": {"origin_choice": 2, "cell": {"a": 5.919, "b": 12.302, "c": 6.164}, "sites": [["Sr", "2a", 0.25, 0.25, 0.033], ["Sr", "4e", 0.25, 0.5067, 0.6931], ["Zn", "2b", 0.25, 0.75, 0.8204], ["Al", "4e", 0.25, 0.6377, 0.1878], ["Al", "4f", 0.0057, 0.25, 0.5269]], "relaxed_in": "r²SCAN", "starting_structure": "a calculated one from the Alexandria database"}, "values": {"sites": {"Sr1": {"Vzz_1e21_V_per_m2": 11.1, "asymmetry": 0.39, "isotope": "87Sr", "quadrupole_coupling_size_MHz": 81.6, "highest_NQR_line_MHz": 13.4}, "Sr2": {"Vzz_1e21_V_per_m2": -4.79, "asymmetry": 0.54, "isotope": "87Sr", "quadrupole_coupling_size_MHz": 35.3, "highest_NQR_line_MHz": 5.75}, "Zn": {"Vzz_1e21_V_per_m2": 5.24, "asymmetry": 0.78, "isotope": "67Zn", "quadrupole_coupling_size_MHz": 15.5, "highest_NQR_line_MHz": 4.24}, "Al1": {"Vzz_1e21_V_per_m2": -0.75, "asymmetry": 0.63, "Vzz_axis": "at 46° to its shortest bond (to Zn)", "isotope": "27Al", "quadrupole_coupling_size_MHz": 2.67, "highest_NQR_line_MHz": 0.75}, "Al2": {"Vzz_1e21_V_per_m2": -1.46, "asymmetry": 0.34, "Vzz_axis": "along c", "isotope": "27Al", "quadrupole_coupling_size_MHz": 5.19, "highest_NQR_line_MHz": 1.52}}}, "ground_state": {"method": "r²SCAN", "program": "dft", "energy_above_hull_meV_per_atom": 14, "magnetic_order": "none"}, "notes_on_the_results": {"notes": ["By Löwdin's projections, Al1's p orbital along the axis of Vzz holds 0.87 electrons, and the two across it 0.81 each on average; Al2's p orbital along the axis of Vzz holds 0.89 electrons, and the two across it 0.76 each on average. These counts move charge from anions to cations, so they compare only between sites with like neighbours, and to about 0.03 electron. In our tests an imbalance of under 0.2 electron followed the gradient poorly.", "At Sr1, Sr2 and Zn, a coarser mesh of k-points may change the gradient by up to a quarter, or by 0.04 × 10²¹ V/m² where it is small."]}, "run_times": {"this_property": ["r²SCAN single point with electric field gradients, 2 runs (16 atoms): 18 s (196 k-points) and 19 s (448 k-points) on 16 vCPUs (AMD EPYC).", "r²SCAN single point (16 atoms, 196 k-points): 15 s on 16 vCPUs (AMD EPYC).", "Together these used 14 vCPU-minutes."]}}